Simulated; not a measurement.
{"formula": "La3Re2O10", "space_group": "C2/m", "property": "a calculation that gave no result", "of": {"calculation": "magnetocrystalline anisotropy", "settings": {"functional": "r2SCAN", "self-consistent": false}}, "method": {"name": "magnetocrystalline anisotropy, for the crystal as relaxed in r²SCAN", "program": "dft"}, "notes": ["The remaining notes are on the crystal's structure and ground state.", "r²SCAN can choose the wrong magnetic order, or give one to a crystal that really has none."], "caution": "The crystal's structure or ground state is in some doubt; see the notes after the results.", "structure": {"cell": {"a": 7.898, "b": 7.853, "c": 7.134, "beta": 115.21}, "sites": [["La", "2a", 0, 0, 0], ["La", "4h", 0, 0.2581, 0.5], ["Re", "4i", 0.3659, 0, 0.8257], ["O", "4i", 0.0963, 0, 0.7195], ["O", "4i", 0.3289, 0, 0.5294], ["O", "4i", 0.354, 0, 0.096], ["O", "8j", 0.1336, 0.2648, 0.2122]], "relaxed_in": "r²SCAN", "starting_structure": "a measured one from the Crystallography Open Database"}, "ground_state": {"method": "r²SCAN", "program": "dft", "energy_above_hull_meV_per_atom": 0, "magnetic_order": "antiferromagnetic"}, "notes_on_the_results": {"notes": ["The anisotropy is not settled, since second variation couldn't be solved, and self-consistent runs alone aren't made for an order of so low a symmetry. The finest k-mesh has 60 points, with a smearing of 0.05 eV.", "The remaining notes are on the crystal's structure and ground state.", "In r²SCAN, a gap as narrow as this crystal's is often half the real one, or less."]}, "run_times": {"this_calculation": ["r²SCAN single point with force-theorem magnetic anisotropy, stopped by an error (30 atoms, 60 k-points, spin-polarised): 2.9 min on 16 vCPUs (Intel Xeon).", "r²SCAN single point (30 atoms, 60 k-points, spin-polarised): 40 s on 16 vCPUs (AMD EPYC).", "pymatgen, Ewald sums of magnetic dipoles: 2 s on 4 vCPUs (AMD EPYC).", "Together these used 57 vCPU-minutes."]}}